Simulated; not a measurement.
{"formula": "Na3NdEr2Se6", "space_group": "C2/m", "property": "band gap", "method": {"name": "HSE06, without phonons or spin–orbit coupling", "program": "our DFT code", "known_error": "In our tests on six semiconductors with 4f electrons in the core, HSE06's gap was narrower than the measured one, mostly an edge of absorption, by 0.35 eV on average and by up to 0.6."}, "notes": ["Real 4f levels can lie within the gap, and absorb light below it.", "Coordinates of k are in the reciprocal axes of the conventional cell.", "The remaining notes are on the crystal's structure and ground state.", "Nd and Er are calculated as trivalent, with their 4f electrons held in the core, so those moments and levels are left out. Their PAW files are pslibrary's, regenerated with an added f projector that was set by agreement with VASP."], "values": {"band_gap_eV": 2.6, "gap_type": "indirect", "valence_top_at": "Γ", "conduction_bottom_at": "zone-boundary point k = (0.5, 0.5, −0.5)", "least_direct_gap_eV": 3.1, "least_direct_gap_at": "zone-boundary point k = (0.5, 0.5, −0.5)"}, "structure": {"cell": {"a": 7.148, "b": 12.384, "c": 7.272, "beta": 109.17}, "sites": [["Na", "2a", 0, 0, 0], ["Na", "4g", 0, 0.3354, 0], ["Nd", "2d", 0, 0.5, 0.5], ["Er", "4h", 0, 0.167, 0.5], ["Se", "4i", 0.2341, 0, 0.7341], ["Se", "8j", 0.25, 0.3281, 0.7336]], "relaxed_in": "r²SCAN+rVV10", "starting_structure": "a calculated one from the Alexandria database"}, "ground_state": {"method": "r²SCAN+rVV10", "program": "our DFT code", "energy_above_hull_meV_per_atom": 5, "band_gap_eV": 2.16, "magnetic_order_without_4f_moments": "none"}, "run_times": {"this_property": ["Our DFT code, HSE06 single point with band energies (12 atoms, 36 k-points, bands at 3 k-points): 5.5 min on 16 vCPUs (Intel Xeon)."]}}